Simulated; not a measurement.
{"formula": "Ag2SiS3", "space_group": "C2/c", "property": "infrared spectrum", "method": {"name": "r²SCAN, from the harmonic vibrations at Γ and the Born charges", "program": "dft", "known_error": "In our tests of r²SCAN on 200 measured infrared and Raman lines of 41 crystals, half of the frequencies were within 1.6% and nine in ten within 7%, soft ones worst, but no intensity was compared with a measurement."}, "notes": ["By symmetry, the optical modes are 8Ag + 10Bg, seen in Raman spectra alone; and 7Au + 8Bu, seen in infrared spectra alone.", "Only a few kinds of bond are examined in naming a mode's motion, so it may also stretch others.", "The lines are at their harmonic, transverse frequencies. Stability away from Γ wasn't calculated. Intensities are areas, averaged over directions and for a mole of the formula as it's written. A relative one has the largest as 100, and is null where symmetry forbids the line. Brackets give the direction of the field that is absorbed. Only the main shares of the kinetic energy are given.", "The remaining notes are on the crystal's structure and ground state.", "r²SCAN puts Cu's and Ag's filled d levels too high, so such a compound's gap is typically 0.6 to 1.1 eV too narrow, and can close."], "caution": "Some of these results are doubtful; see the notes after them.", "values": {"infrared_active_lines": 15, "strongest_line_cm-1": 299, "its_intensity_km_per_mol": 610, "total_intensity_km_per_mol": 2342, "highest_polar_longitudinal_frequency_cm-1": 569, "lines": [{"frequency_cm-1": 15, "symmetry": "Bg", "relative_intensity": null, "raman_active": true, "kinetic_energy": "Ag 91%"}, {"frequency_cm-1": 27, "symmetry": "Bg", "relative_intensity": null, "raman_active": true, "kinetic_energy": "Ag 99%"}, {"frequency_cm-1": 28, "symmetry": "Bu (⊥ b)", "relative_intensity": 0, "raman_active": false, "kinetic_energy": "Ag 89%"}, {"frequency_cm-1": 33, "symmetry": "Ag", "relative_intensity": null, "raman_active": true, "kinetic_energy": "Ag 100%"}, {"frequency_cm-1": 38, "symmetry": "Bu (⊥ b)", "relative_intensity": 3, "raman_active": false, "kinetic_energy": "Ag 43%, S 40%, Si 16%"}, {"frequency_cm-1": 46, "symmetry": "Au (∥ b)", "relative_intensity": 1, "raman_active": false, "kinetic_energy": "Ag 78%, S 16%"}, {"frequency_cm-1": 48, "symmetry": "Ag", "relative_intensity": null, "raman_active": true, "kinetic_energy": "Ag 99%"}, {"frequency_cm-1": 79, "symmetry": "Au (∥ b)", "relative_intensity": 8, "raman_active": false, "kinetic_energy": "Ag 66%, S 30%"}, {"frequency_cm-1": 80, "symmetry": "Bg", "relative_intensity": null, "raman_active": true, "kinetic_energy": "Ag 69%, S 31%"}, {"frequency_cm-1": 101, "symmetry": "Ag", "relative_intensity": null, "raman_active": true, "kinetic_energy": "Ag 71%, S 26%"}, {"frequency_cm-1": 115, "symmetry": "Au (∥ b)", "relative_intensity": 0, "raman_active": false, "kinetic_energy": "Ag 83%"}, {"frequency_cm-1": 120, "symmetry": "Bu (⊥ b)", "relative_intensity": 2, "raman_active": false, "kinetic_energy": "S 94%"}, {"frequency_cm-1": 135, "symmetry": "Bg", "relative_intensity": null, "raman_active": true, "kinetic_energy": "S 73%, Ag 25%"}, {"frequency_cm-1": 147, "symmetry": "Ag", "relative_intensity": null, "raman_active": true, "kinetic_energy": "S 82%, Ag 18%"}, {"frequency_cm-1": 156, "symmetry": "Bg", "relative_intensity": null, "raman_active": true, "kinetic_energy": "Si 79%, S 20%"}, {"frequency_cm-1": 194, "symmetry": "Bu (⊥ b)", "relative_intensity": 18, "raman_active": false, "kinetic_energy": "S 63%, Ag 20%, Si 17%"}, {"frequency_cm-1": 224, "symmetry": "Ag", "relative_intensity": null, "raman_active": true, "kinetic_energy": "S 64%, Si 30%"}, {"frequency_cm-1": 230, "symmetry": "Bu (⊥ b)", "relative_intensity": 56, "raman_active": false, "kinetic_energy": "S 49%, Si 38%"}, {"frequency_cm-1": 247, "symmetry": "Au (∥ b)", "relative_intensity": 2, "raman_active": false, "kinetic_energy": "S 84%"}, {"frequency_cm-1": 251, "symmetry": "Bg", "relative_intensity": null, "raman_active": true, "kinetic_energy": "S 86%"}, {"frequency_cm-1": 255, "symmetry": "Bg", "relative_intensity": null, "raman_active": true, "kinetic_energy": "S 91%"}, {"frequency_cm-1": 272, "symmetry": "Bu (⊥ b)", "relative_intensity": 20, "raman_active": false, "kinetic_energy": "S 90%"}, {"frequency_cm-1": 273, "symmetry": "Ag", "relative_intensity": null, "raman_active": true, "kinetic_energy": "S 89%"}, {"frequency_cm-1": 290, "symmetry": "Au (∥ b)", "relative_intensity": 0, "raman_active": false, "kinetic_energy": "S 94%"}, {"frequency_cm-1": 299, "symmetry": "Bu (⊥ b)", "relative_intensity": 100, "raman_active": false, "kinetic_energy": "S 68%, Si 32%", "motion": "stretches Si–S"}, {"frequency_cm-1": 309, "symmetry": "Bg", "relative_intensity": null, "raman_active": true, "kinetic_energy": "S 65%, Si 34%", "motion": "stretches Si–S"}, {"frequency_cm-1": 350, "symmetry": "Bg", "relative_intensity": null, "raman_active": true, "kinetic_energy": "S 88%"}, {"frequency_cm-1": 370, "symmetry": "Au (∥ b)", "relative_intensity": 1, "raman_active": false, "kinetic_energy": "S 99%"}, {"frequency_cm-1": 406, "symmetry": "Ag", "relative_intensity": null, "raman_active": true, "kinetic_energy": "S 97%"}, {"frequency_cm-1": 497, "symmetry": "Au (∥ b)", "relative_intensity": 95, "raman_active": false, "kinetic_energy": "Si 65%, S 35%", "motion": "stretches Si–S"}, {"frequency_cm-1": 515, "symmetry": "Ag", "relative_intensity": null, "raman_active": true, "kinetic_energy": "Si 59%, S 41%", "motion": "stretches Si–S"}, {"frequency_cm-1": 526, "symmetry": "Bg", "relative_intensity": null, "raman_active": true, "kinetic_energy": "Si 63%, S 37%", "motion": "stretches Si–S"}, {"frequency_cm-1": 543, "symmetry": "Bu (⊥ b)", "relative_intensity": 75, "raman_active": false, "kinetic_energy": "Si 67%, S 33%", "motion": "stretches Si–S"}]}, "structure": {"cell": {"a": 11.406, "b": 7.126, "c": 6.339, "beta": 95.14}, "sites": [["Ag", "8f", 0.1649, 0.0137, 0.0044], ["Si", "4e", 0, 0.4207, 0.25], ["S", "4e", 0, 0.118, 0.25], ["S", "8f", 0.1236, 0.431, 0.9654]], "relaxed_in": "r²SCAN", "starting_structure": "a calculated one from the Alexandria database"}, "ground_state": {"method": "r²SCAN", "program": "dft", "energy_above_hull_meV_per_atom": 108, "magnetic_order": "none"}, "notes_on_the_results": {"notes": ["The second strongest line, at 497 cm⁻¹, is 95% as strong as the strongest, so a small error could make them change places.", "The Born charges, as means over directions and each element's atoms, are 1.05 for Ag, 3.36 for Si and −1.82 for S. A line's dipole needn't follow from the mean Born charges, since their principal values run from 0.71 to 1.35 for Ag, from 2.39 to 4.56 for Si and from −2.61 to −0.90 for S.", "The lowest vibration at Γ, at 15 cm⁻¹, is too near zero to tell whether the crystal would distort.", "The remaining notes are on the crystal's structure and ground state.", "Another structure of this formula, one from the Materials Project in space group P2_1/c, lies 105 meV per atom below the crystal."]}, "run_times": {"this_property": ["r²SCAN DFPT Γ-point phonons, permittivity and Born charges with their ground state (12 atoms, 90 k-points, further k-points of its own for the field's response): 2.1 min on 16 vCPUs (Intel Xeon).", "r²SCAN DFPT Γ-point phonons with their ground state (12 atoms, 360 k-points): 2.7 min on 16 vCPUs (Intel Xeon).", "Together these used 78 vCPU-minutes."]}}